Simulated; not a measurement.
{"material": "amorphous Sn₇₇Zn₁₃Mg₁₀ oxide", "family": "amorphous oxide semiconductors", "design": {"base": "Sn", "second": "Zn", "second_percent": 13, "third": "Mg", "third_percent": 10, "fourth": null, "fourth_percent": 0}, "nominal_atomic_percent": {"Mg": 3.61, "O": 63.9, "Sn": 27.8, "Zn": 4.69}, "method": "One cell of this glass, which learned potentials quenched from the melt and DFT then relaxed. One cell's values scatter about the glass's. Springs kept the hot anions from pairing. So fast a quench leaves more disorder than a real glass has, and the composition may really crystallise or unmix. VASP then calculated the cells in r²SCAN+rVV10 at one k-point, without spin. A cell counts as relaxed if no force is over 0.15 eV/Å. A learned potential proposes how the ions follow a strain or a field, and directions in which it slides are pinned. That can leave one cell's modulus a fifth too high. The moduli are Voigt's averages, an upper bound. Neighbours are counted within 1.32 times the cation's usual distance to its three nearest anions, and their means are over the cations. The mean bond length averages each kind of bond's median. The formation energy is from the elements' crystals and molecules, whose runs had their own cutoff and k-meshes, with no correction. The electrons' responses are plain r²SCAN's. ε∞ is from our DFT code, by perturbation theory on a 3×3×3 mesh, with the cells as VASP had relaxed them. The ions' part of κ is VASP's, with Born charges from a finite field at one k-point. The spectrum is VASP's, of independent electrons on a 3×3×3 mesh, with the empty bands raised by HSE06's shift. Tauc's line is fitted where α is 30,000 to 200,000 per cm, and no gap is given where it ends well below the cells' lowest transitions. The index is at 633 nm, from our DFT code's ε∞, with that spectrum's dispersion.", "check_against_measurements": {"summary": "Against measurements on dense films and bulk glasses of oxides and oxynitrides, this method's mean error, and its root-mean-square error in a change, were: density 1% low and 5% (45 cases); Young's modulus 18% low and 21% (29 cases); index 1% high and 3% (34 cases); dielectric constant κ 3% low and 37% (76 cases); Tauc gap 13% low and 23% (31 cases, and 1 with no value). Over amorphous materials of all sorts, they were 1% high and 2% for 50 bond lengths, and 1% high and 13% for 53 coordination numbers. No formation energy or thermal conductivity was compared. Those cases had ε∞ from VASP's finite field at one k-point, so the index and κ with our DFT code's ε∞ haven't been compared with measurements.", "properties": {"density": {"bar": "met", "least_change_taken_as_resolved": "12%"}, "Young's modulus": {"bar": "missed, with an error in a change of 21% (23% among films), against a bar of 11% and 64% for predicting no change", "least_change_taken_as_resolved": "26%"}, "refractive index": {"bar": "missed, with an error in a change of 4.1% among films, against a bar of 3.5% and 19% for predicting no change", "least_change_taken_as_resolved": "7%"}, "dielectric constant κ": {"bar": "missed, with an error in a change of 37% (45% among films), against a bar of 15% and 90% for predicting no change", "least_change_taken_as_resolved": "57%"}, "mean bond length": {"bar": "missed, with an error in a change of 2.7% among films, against a bar of 2% and 22% for predicting no change", "least_change_taken_as_resolved": "4%"}, "mean coordination number": {"bar": "missed, with an error in a change of 13% (15% among films), against a bar of 10% and 69% for predicting no change", "least_change_taken_as_resolved": "17%"}}}, "atoms_in_the_cell": {"Mg": 4, "O": 65, "Sn": 28, "Zn": 5}, "density_g_per_cm3": 6.308, "youngs_modulus_gpa": 117.758, "mean_coordination": 5.514, "mean_bond_length_angstrom": 2.054, "formation_energy_ev_per_atom": -1.835, "static_dielectric_constant": 15.286, "refractive_index": 2.105, "bulk_modulus_gpa": 123.473, "shear_modulus_gpa": 43.905, "electronic_dielectric_constant": 4.222, "hse06_gap_between_levels_at_gamma_ev": 2.497, "failures": [], "structure_from_the_learned_potential": {"cubic_cell_side_angstrom": 10.8, "positions_angstrom": {"Mg": [[4.328, 1.523, 2.394], [7.869, 5.592, 1.513], [0.282, 2.258, 2.827], [1.455, 7.982, 5.963]], "O": [[0.4, 5.235, 6.097], [2.804, 3.285, 9.497], [9.196, 2.556, 3.916], [9.601, 10.443, 4.402], [9.138, 0.172, 7.277], [1.659, 5.202, 0.684], [0.405, 2.77, 0.848], [3.396, 3.247, 4.003], [7.721, 0.427, 2.1], [6.022, 9.165, 3.042], [7.904, 2.475, 8.474], [9.996, 6.237, 9.77], [5.466, 3.03, 8.438], [5.648, 4.583, 0.187], [8.616, 9.242, 0.659], [2.316, 9.231, 4.527], [0.797, 9.785, 6.754], [3.831, 5.153, 2.074], [4.053, 5.722, 4.597], [1.374, 5.61, 8.725], [5.824, 2.814, 2.605], [8.464, 3.958, 0.524], [9.07, 5.594, 4.085], [7.303, 0.789, 4.653], [1.163, 1.135, 4.391], [2.48, 3.576, 6.439], [5.918, 0.32, 7.047], [0.074, 0.405, 2.202], [7.811, 9.035, 5.72], [6.142, 3.383, 5.354], [8.698, 4.737, 6.716], [7.042, 5.265, 8.816], [3.821, 10.448, 1.87], [4.734, 5.164, 7.275], [4.887, 8.78, 5.605], [4.921, 8.182, 0.081], [2.083, 7.869, 0.395], [7.158, 6.932, 0.23], [3.647, 0.361, 9.562], [9.861, 5.976, 1.593], [8.262, 8.392, 8.187], [0.013, 7.423, 7.535], [4.279, 0.722, 4.301], [10.377, 3.706, 9.103], [10.135, 2.495, 6.491], [6.441, 5.838, 2.874], [0.934, 1.274, 8.796], [6.485, 10.202, 9.359], [6.54, 6.237, 5.923], [6.317, 1.655, 10.663], [3.252, 2.418, 1.062], [8.373, 7.945, 3.17], [10.586, 8.895, 9.803], [1.391, 6.441, 3.632], [0.747, 3.823, 3.943], [3.881, 7.803, 2.62], [3.779, 5.807, 9.686], [5.4, 7.746, 8.033], [2.591, 8.821, 8.863], [2.655, 6.547, 6.496], [3.243, 0.875, 6.939], [9.43, 0.743, 10.297], [10.574, 8.204, 4.964], [1.633, 10.626, 0.121], [0.305, 8.635, 2.272]], "Sn": [[6.64, 4.454, 6.994], [4.16, 9.47, 3.754], [2.07, 10.575, 8.057], [9.073, 1.169, 5.509], [9.893, 4.114, 5.088], [1.839, 1.811, 10.583], [2.446, 6.635, 1.945], [10.251, 5.404, 7.891], [2.159, 4.944, 4.911], [9.765, 1.807, 8.539], [2.762, 1.833, 5.294], [9.656, 8.956, 6.792], [7.78, 9.796, 3.639], [5.398, 1.09, 8.827], [3.634, 4.271, 0.311], [7.015, 3.513, 9.983], [5.655, 6.582, 9.735], [5.153, 4.409, 3.569], [10.207, 7.057, 3.26], [10.538, 9.985, 0.667], [1.105, 7.485, 9.406], [4.641, 6.898, 6.207], [7.607, 0.081, 0.121], [6.589, 9.236, 7.376], [3.401, 9.472, 0.132], [2.999, 4.698, 8.054], [10.481, 4.585, 0.24], [0.668, 10.027, 3.772]], "Zn": [[7.457, 6.695, 4.384], [5.77, 7.576, 1.843], [5.705, 1.45, 5.484], [7.533, 2.144, 2.959], [8.698, 7.808, 10.054]]}}, "structure_relaxed_by_dft": {"cubic_cell_side_angstrom": 10.802, "positions_angstrom": {"Mg": [[4.337, 1.519, 2.388], [7.858, 5.58, 1.514], [0.289, 2.256, 2.825], [1.457, 7.983, 5.963]], "O": [[0.408, 5.226, 6.11], [2.806, 3.281, 9.497], [9.192, 2.564, 3.917], [9.607, 10.453, 4.398], [9.138, 0.17, 7.273], [1.651, 5.205, 0.687], [0.407, 2.774, 0.851], [3.397, 3.249, 4.002], [7.715, 0.421, 2.1], [6.021, 9.161, 3.052], [7.896, 2.465, 8.471], [10.001, 6.245, 9.782], [5.455, 3.034, 8.434], [5.64, 4.573, 0.184], [8.627, 9.238, 0.648], [2.312, 9.229, 4.52], [0.79, 9.788, 6.759], [3.834, 5.16, 2.075], [4.05, 5.719, 4.61], [1.376, 5.608, 8.724], [5.822, 2.815, 2.604], [8.463, 3.957, 0.518], [9.078, 5.616, 4.123], [7.303, 0.79, 4.654], [1.157, 1.127, 4.395], [2.487, 3.572, 6.446], [5.904, 0.314, 7.047], [0.078, 0.402, 2.192], [7.816, 9.033, 5.721], [6.149, 3.386, 5.357], [8.699, 4.724, 6.731], [7.045, 5.271, 8.823], [3.814, 10.453, 1.876], [4.74, 5.171, 7.289], [4.885, 8.78, 5.604], [4.933, 8.203, 0.07], [2.092, 7.871, 0.39], [7.154, 6.926, 0.243], [3.652, 0.366, 9.564], [9.847, 5.951, 1.613], [8.264, 8.386, 8.188], [0.006, 7.419, 7.526], [4.275, 0.723, 4.298], [10.369, 3.709, 9.106], [10.147, 2.49, 6.493], [6.448, 5.834, 2.883], [0.931, 1.277, 8.802], [6.494, 10.208, 9.357], [6.539, 6.241, 5.924], [6.318, 1.655, 10.668], [3.253, 2.417, 1.068], [8.379, 7.954, 3.162], [10.614, 8.915, 9.773], [1.39, 6.433, 3.637], [0.748, 3.813, 3.955], [3.882, 7.806, 2.619], [3.774, 5.819, 9.693], [5.407, 7.748, 8.033], [2.6, 8.825, 8.85], [2.654, 6.554, 6.512], [3.234, 0.868, 6.932], [9.428, 0.748, 10.294], [10.58, 8.215, 4.959], [1.64, 10.63, 0.123], [0.313, 8.625, 2.259]], "Sn": [[6.64, 4.463, 6.998], [4.159, 9.471, 3.756], [2.062, 10.581, 8.061], [9.073, 1.173, 5.505], [9.894, 4.115, 5.096], [1.84, 1.814, 10.588], [2.444, 6.639, 1.949], [10.253, 5.408, 7.899], [2.157, 4.941, 4.917], [9.765, 1.81, 8.535], [2.759, 1.833, 5.287], [9.66, 8.959, 6.797], [7.779, 9.8, 3.641], [5.4, 1.093, 8.828], [3.628, 4.272, 0.314], [7.011, 3.511, 9.983], [5.654, 6.587, 9.739], [5.152, 4.411, 3.57], [10.209, 7.057, 3.261], [10.545, 9.982, 0.654], [1.12, 7.486, 9.402], [4.638, 6.902, 6.212], [7.613, 0.08, 0.12], [6.596, 9.239, 7.376], [3.404, 9.479, 0.13], [3.005, 4.697, 8.06], [10.477, 4.586, 0.243], [0.664, 10.023, 3.764]], "Zn": [[7.457, 6.713, 4.388], [5.784, 7.588, 1.835], [5.702, 1.457, 5.486], [7.531, 2.15, 2.957], [8.7, 7.8, 10.054]]}}, "run_times": ["r²SCAN response to a field in our DFT code, 4 runs (100 to 102 atoms): 28 to 35 s each on one H100."]}